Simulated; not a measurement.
{"formula": "Nb3Ni4Ge4", "space_group": "Immm", "property": "plasma frequency and Fermi velocity", "method": {"name": "r²SCAN", "program": "The DFT code and BoltzTraP2 26.3.1", "known_error": "In our tests on 28 metals, its plasma frequencies missed the measured ones by 13% in the median and were mostly too high, most of all in the magnets Fe and FeSn, at 1.7 and 2.6 times the measured."}, "notes": ["BoltzTraP2 interpolated the bands from 560 irreducible k-points. The sums over the Fermi surface are at 300 K, without spin–orbit coupling. The plasma frequency is Drude's, unscreened. All electrons are taken to have one mean free path λ, which isn't calculated. Correlations that make electrons heavier are left out.", "These are the figures of the magnetic order that is given, and can change much with that order."], "caution": "The crystal's structure or ground state is in some doubt; see the notes after the results.", "values": {"plasma_frequency_eV": 2.71, "rms_fermi_velocity_1e5_m_per_s": 2.16, "resistivity_times_mean_free_path_1e-16_ohm_m2": 16.0, "lowest_plasma_frequency_eV": 2.42, "highest_plasma_frequency_eV": 3.04, "resistivity_times_mean_free_path_along_best_axis_1e-16_ohm_m2": 12.3, "resistivity_times_mean_free_path_along_worst_axis_1e-16_ohm_m2": 20.2, "spin_polarisation_of_current_percent": 3}, "structure": {"cell": {"a": 3.801, "b": 6.484, "c": 12.505}, "sites": [["Nb", "2a", 0, 0, 0], ["Nb", "4j", 0.5, 0, 0.3808], ["Ni", "8l", 0, 0.3008, 0.3227], ["Ge", "4h", 0, 0.2049, 0.5], ["Ge", "4i", 0, 0, 0.2155]], "relaxed_in": "r²SCAN", "starting_structure": "a calculated one from the Alexandria database"}, "ground_state": {"method": "r²SCAN", "program": "dft", "energy_above_hull_meV_per_atom": 77, "magnetic_order": "ferromagnetic", "kind_of_order_is_decided_in_this_method": false}, "notes_on_the_results": {"notes": ["The plasma frequency is 3.04 eV along b, 2.62 along a and 2.42 along c, with a root mean square of 2.71.", "The resistivity times λ is 12.3 × 10⁻¹⁶ Ω m² along b, 17.6 along a and 20.2 along c, with a harmonic mean of 16.0.", "The mean plasma frequency is 1.95 eV for the majority spin and 1.88 eV for the minority spin, which add in squares. In these sums the two spins have 0.37 and 0.48 states per eV and atom, with root-mean-square velocities of 2.36 and 1.99 × 10⁵ m/s. With one relaxation time, the current's spin polarisation is 3%, in favour of the majority spin.", "The remaining notes are on the crystal's structure and ground state.", "The magnetic order is undecided, since the lowest states are too close to rank with confidence. DFT often gives a metal weak moments that the real one lacks, so this one's may not be real."]}, "run_times": {"this_property": ["r²SCAN single point with band energies, 5 runs (11 atoms, 648 k-points, spin-polarised): from 22 s (bands at 93 k-points) to 47 s (bands at 560 k-points) on 16 vCPUs (AMD EPYC), summing to 3.0 min.", "BoltzTraP2, band interpolation and Boltzmann transport, 3 runs (11 atoms, 12 bands): from 5 s (93 irreducible k-points) to 9 s (560 irreducible k-points) on 4 vCPUs (AMD EPYC), summing to 19 s.", "Together these used 49 vCPU-minutes."]}}